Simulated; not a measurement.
{"formula": "LaCrO3", "space_group": "Pnma", "property": "Raman spectrum", "method": {"name": "harmonic modes at Γ, from force constants by displacements in r²SCAN+U, and Raman tensors by perturbation theory in PBEsol, with Placzek's formula for a powder's areas at 532 nm and 300 K, off resonance", "program": "The DFT code, with our own scripts for the modes, their symmetries and their areas", "known_error": "In our tests on 11 magnets with a gap, ten of them with a U, half of 62 measured Raman lines were met within 1.2%, and nine in ten within 3.8%."}, "notes": ["Strongest means of largest area. Widths aren't calculated, and a narrow line may stand taller.", "At third order the DFT code takes a magnet only in a GGA without a U, whose gap is usually far too narrow, and the response may then be several times too large.", "Only a few kinds of bond are examined in naming a mode's motion, so it may also stretch others.", "Scattering by magnons is left out.", "The remaining notes are on the crystal's structure and ground state.", "In our tests on oxides, the gap in r²SCAN with a U missed measured ones by 0.5 eV on average, and was about as often too wide as too narrow.", "r²SCAN+U can choose the wrong magnetic order, or give one to a crystal that really has none."], "caution": "Some of these results are doubtful; see the notes after them.", "values": {"lines_allowed_by_symmetry": 24, "strongest_line_cm-1": null, "strongest_line_percent_of_area": null, "strongest_line_efficiency_1e-9_per_cm_per_sr": null, "total_efficiency_1e-9_per_cm_per_sr": null, "lines": [{"frequency_cm-1": 75, "symmetry": "Ag", "area_percent_of_strongest": null, "kinetic_energy_and_motion": "La 81%, O 19%"}, {"frequency_cm-1": 103, "symmetry": "B2g", "area_percent_of_strongest": null, "kinetic_energy_and_motion": "La 96%"}, {"frequency_cm-1": 120, "symmetry": "B1g", "area_percent_of_strongest": null, "kinetic_energy_and_motion": "O 87%"}, {"frequency_cm-1": 130, "symmetry": "Ag", "area_percent_of_strongest": null, "kinetic_energy_and_motion": "La 63%, O 37%"}, {"frequency_cm-1": 133, "symmetry": "B2g", "area_percent_of_strongest": null, "kinetic_energy_and_motion": "La 70%, O 30%"}, {"frequency_cm-1": 140, "symmetry": "B3g", "area_percent_of_strongest": null, "kinetic_energy_and_motion": "La 99%"}, {"frequency_cm-1": 155, "symmetry": "B2g", "area_percent_of_strongest": null, "kinetic_energy_and_motion": "O 67%, La 33%"}, {"frequency_cm-1": 177, "symmetry": "Ag", "area_percent_of_strongest": null, "kinetic_energy_and_motion": "La 54%, O 46%"}, {"frequency_cm-1": 181, "symmetry": "B1g", "area_percent_of_strongest": null, "kinetic_energy_and_motion": "La 75%, O 25%"}, {"frequency_cm-1": 261, "symmetry": "Ag", "area_percent_of_strongest": null, "kinetic_energy_and_motion": "O 100%"}, {"frequency_cm-1": 281, "symmetry": "Ag", "area_percent_of_strongest": null, "kinetic_energy_and_motion": "O 98%"}, {"frequency_cm-1": 311, "symmetry": "B3g", "area_percent_of_strongest": null, "kinetic_energy_and_motion": "O 99%"}, {"frequency_cm-1": 345, "symmetry": "B1g", "area_percent_of_strongest": null, "kinetic_energy_and_motion": "O 89%"}, {"frequency_cm-1": 348, "symmetry": "B2g", "area_percent_of_strongest": null, "kinetic_energy_and_motion": "O 99%"}, {"frequency_cm-1": 399, "symmetry": "B2g", "area_percent_of_strongest": null, "kinetic_energy_and_motion": "O 99%"}, {"frequency_cm-1": 415, "symmetry": "B3g", "area_percent_of_strongest": null, "kinetic_energy_and_motion": "O 100%"}, {"frequency_cm-1": 428, "symmetry": "Ag", "area_percent_of_strongest": null, "kinetic_energy_and_motion": "O 100%"}, {"frequency_cm-1": 489, "symmetry": "B2g", "area_percent_of_strongest": null, "kinetic_energy_and_motion": "O 100%"}, {"frequency_cm-1": 580, "symmetry": "B3g", "area_percent_of_strongest": null, "kinetic_energy_and_motion": "O 100%; stretches Cr–O"}, {"frequency_cm-1": 582, "symmetry": "B1g", "area_percent_of_strongest": null, "kinetic_energy_and_motion": "O 100%; stretches Cr–O"}, {"frequency_cm-1": 584, "symmetry": "Ag", "area_percent_of_strongest": null, "kinetic_energy_and_motion": "O 100%; stretches Cr–O"}, {"frequency_cm-1": 675, "symmetry": "B1g", "area_percent_of_strongest": null, "kinetic_energy_and_motion": "O 99%; stretches Cr–O"}, {"frequency_cm-1": 714, "symmetry": "B2g", "area_percent_of_strongest": null, "kinetic_energy_and_motion": "O 100%; stretches Cr–O"}, {"frequency_cm-1": 732, "symmetry": "B3g", "area_percent_of_strongest": null, "kinetic_energy_and_motion": "O 100%; stretches Cr–O"}], "optical_modes_by_where_symmetry_allows_them": {"Raman": "7Ag + 5B1g + 7B2g + 5B3g", "infrared": "9B1u + 7B2u + 9B3u", "neither Raman nor infrared": "8Au"}, "mean_electronic_permittivity_in_PBEsol": null}, "structure": {"cell": {"a": 5.498, "b": 7.776, "c": 5.518}, "sites": [["La", "4c", 0.0242, 0.25, 0.4949], ["Cr", "4a", 0, 0, 0], ["O", "4c", 0.4902, 0.25, 0.5687], ["O", "8d", 0.222, 0.5366, 0.7223]], "relaxed_in": "r²SCAN+U (U = 1 eV on Cr)", "starting_structure": "a measured one from the Crystallography Open Database"}, "ground_state": {"method": "r²SCAN+U", "program": "dft", "energy_above_hull_meV_per_atom": 0, "magnetic_order": "antiferromagnetic"}, "notes_on_the_results": {"notes": ["The program's own bound on the numerical error of the Raman tensors, in PBEsol, stayed over a quarter of their largest entry on the meshes that were tried. That happens where the bands are light and the gap is narrow, and here the gap on the k-mesh is about 1.3 eV. So the lines' areas, the permittivity and any longitudinal frequency are unsettled, and nothing that rests on them counts as a value.", "This crystal's measured lines, matched by symmetry and order, are from Weber et al. (arXiv:1112.3618; at 300 K).", "By the unsettled areas, the line of largest area, at 281 cm⁻¹ and of symmetry Ag, has an efficiency of 538 × 10⁻⁹ per cm and steradian, and 21% of the area of all the lines. Together, they have 2569 × 10⁻⁹ per cm and steradian.", "The line at 155 cm⁻¹ is 89% as strong as the strongest, so a small error could make them change places.", "In the vibration at 281 cm⁻¹, with the largest move of an atom taken as 0.1 Å, the first-order changes of length include +0.01 to +0.02 Å for Cr–O (1.98 Å long) and −0.09 to +0.07 Å for La–O (2.42 to 2.78 Å long, and changing most at 2.42).", "For the three strongest lines by the unsettled areas, the sites with at least 15% of the kinetic energy are: O2 (56%) and O1 (42%) in the Ag line at 281 cm⁻¹; O2 (35%), O1 (33%) and La (33%) in the B2g line at 155 cm⁻¹; O1 (92%) in the Ag line at 261 cm⁻¹. An element's sites are numbered in the structure's order.", "The Raman tensors hadn't settled with the k-points and the real-space grids. The DFT code bounds their error by 26% of the largest entry, and a strength goes as their square.", "With a least direct gap of only 1.32 eV in PBEsol, the Raman strengths are rough, and in our test a gap of 1.2 eV gave ZnO the wrong strongest line. They grow fast as a gap narrows, so any error in the gap shows in them, and a laser of 2.33 eV that is near the real gap, or above it, gives other strengths, by resonance.", "A separate calculation of its harmonic spectrum, by frozen waves, found no imaginary mode at its own wavevectors."]}, "run_times": {"this_property": ["r²SCAN+U finite-difference Γ-point phonons with their ground state (20 atoms, 72 k-points, spin-polarised): 13 min on 16 vCPUs (AMD EPYC).", "PBEsol single point (20 atoms, 36 k-points, spin-polarised): 22 s on 4 vCPUs (Intel Xeon).", "PBEsol single point (20 atoms, 150 k-points, spin-polarised): 9 s on 16 vCPUs (Intel Xeon).", "PBEsol DFPT Raman tensors and χ⁽²⁾ with their ground state, 2 runs (20 atoms, 144-point k-mesh for the field's response in a reduced basis, spin-polarised): 34 min (144 k-points) and 36 min (60 k-points) on 16 vCPUs (Intel Xeon).", "PBEsol single point with band energies, 2 runs (20 atoms, 150 k-points, spin-polarised): 12 s (bands at 92 k-points) and 17 s (bands at 25 k-points) on 16 vCPUs.", "Together these used 22 vCPU-hours."]}}